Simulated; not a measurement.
{"formula": "BaEuSn", "space_group": "Pnma", "property": "relaxed structure and formation energy", "method": {"name": "r²SCAN", "program": "dft", "known_error": "On alloys and other crystals with few anions or none in our tests, it missed measured formation enthalpies by 0.05 eV per atom and volumes by 1.5% on average. Its competing phases and elements may have used any of our builds. Put on one zero, their energies agreed within 0.13 meV per atom in nine of ten, but about one magnetic run in fifty ended in another state."}, "notes": ["A learned potential took the relaxation's first steps, and DFT finished it. No distortion of lower symmetry was looked for, except any that an order of spins or orbitals brings, so the crystal may be unstable against one.", "The values with spin–orbit coupling rest on a further run, with no atom moved and the spins started along c. All the others leave it out.", "The hull is built from a list of measured and predicted phases of these elements, in the same method. Most of those were relaxed by a learned potential and then loosely by DFT, which in a few left the potential's cell as it was.", "Our list of phases has no other structure of this formula, so none was compared.", "So a metal's formation energy can be about 0.1 eV too high for each Sn atom, as our fit to measured intermetallics also finds, with a wide scatter. That changes its energy above the hull only where elemental Sn is a competing phase.", "r²SCAN can choose the wrong magnetic order, or give one to a crystal that really has none."], "caution": "Some of these results are doubtful; see the notes after them.", "values": {"formation_energy_eV_per_atom": -0.779, "energy_above_hull_meV_per_atom": 0, "cohesive_energy_eV_per_atom": 3.27, "band_gap_eV": 0.07, "gap_is_direct": true, "least_direct_gap_eV": 0.07, "density_g_per_cm3": 5.67, "volume_Å3_per_atom": 39.83, "magnetic_order": "antiferromagnetic", "kind_of_order_is_decided_in_this_method": true, "net_moment_μB_per_formula_unit": 0.0, "formation_energy_with_spin_orbit_eV_per_atom": -0.78, "band_gap_with_spin_orbit_eV": 0.0, "dimensions_of_bonding": 3, "is_polar": false, "nearest_neighbours_Å": {"Eu–Sn": 3.34, "Ba–Sn": 3.62}, "neighbours": {"Ba": "5 Sn (1 at 3.62, 2 at 3.82 and 2 at 3.89 Å), 6 Eu at 3.91 to 4.23 Å and 2 Ba at 4.51 Å", "Eu": "4 Sn (3 at 3.34 and 1 at 3.36 Å), 6 Ba at 3.91 to 4.23 Å and 2 Eu at 4.01 Å", "Sn": "4 Eu (3 at 3.34 and 1 at 3.36 Å) and 5 Ba (1 at 3.62, 2 at 3.82 and 2 at 3.89 Å)"}, "lowest_mixture_of_other_formulas": [{"formula": "Ba2Sn", "space_group": "Pnma", "share_of_atoms": 0.5, "formation_energy_eV_per_atom": -0.769, "structure_is_from": "the Materials Project"}, {"formula": "Eu2Sn", "space_group": "P6_3/mmc", "share_of_atoms": 0.5, "formation_energy_eV_per_atom": -0.74, "structure_is_by_analogy": true}], "energy_above_that_mixture_meV_per_atom": -24}, "structure": {"cell": {"a": 8.934, "b": 5.384, "c": 9.937}, "sites": [["Ba", "4c", 0.0222, 0.25, 0.1813], ["Eu", "4c", 0.144, 0.25, 0.5755], ["Sn", "4c", 0.2697, 0.25, 0.8922]], "relaxed_in": "r²SCAN", "before_relaxation": {"source": "a calculated one from the Alexandria database", "space_group": "Pnma", "cell": {"a": 8.907, "b": 5.368, "c": 10.019}, "sites": [["Ba", "4c", 0.0244, 0.25, 0.1797], ["Eu", "4c", 0.1429, 0.25, 0.5727], ["Sn", "4c", 0.2681, 0.25, 0.889]]}}, "notes_on_the_results": {"notes": ["The formation energy is relative to bcc Ba, distorted bcc Eu (antiferromagnetic in r²SCAN) and grey Sn.", "The relaxed crystal is itself among the listed phases, one built by analogy with a form of BaCaSn.", "The band gap is direct, at Γ.", "With spin–orbit coupling it has no gap, as the valence and conduction bands touch.", "In r²SCAN, a gap as narrow as this crystal's is often half the real one, or less."]}, "run_times": {"relaxation_and_ground_state": ["The learned potential PET-OMat, first guess at the structure, which DFT may not use (12 atoms): 15 s on 4 vCPUs (AMD EPYC).", "r²SCAN single point (12 atoms, 24 k-points, spin-polarised): 43 s on 4 vCPUs (Intel Xeon).", "r²SCAN single point, 12 runs (spin-polarised, light settings): from 16 s (12 atoms, 112 k-points) to 66 s (24 atoms, 54 k-points) on 16 vCPUs, summing to 6.8 min.", "r²SCAN relaxation, 3 runs (12 atoms, spin-polarised): from 32 s (200 k-points, 3 steps) to 71 s (90 k-points, 5 steps) on 16 vCPUs, summing to 2.3 min.", "r²SCAN single point with band energies, 3 runs (12 atoms, spin-polarised): from 14 s (60 k-points, bands at 13 k-points) to 1.7 min (200 k-points, bands at 5 k-points) on 16 vCPUs, summing to 3.3 min.", "r²SCAN+SOC single point with band energies (12 atoms, 60 k-points, bands at 13 k-points): 1.9 min on 16 vCPUs (Intel Xeon).", "Together these used 3.9 vCPU-hours."]}}